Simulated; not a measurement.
{"formula": "BaPd2InSb", "space_group": "P4/nmm", "property": "Mössbauer parameters", "of": {"nucleus": "121Sb"}, "method": {"name": "r²SCAN", "program": "dft", "known_error": "In our tests its isomer shifts missed 16 measured ones by 0.5 mm/s on average, and its quadrupole couplings missed 83 measured ones of various elements, three of them Sb's, by 10% in the median."}, "notes": ["The parameters are for atoms at rest. Velocities are for the γ ray of 37.13 keV. The coupling is eQVzz, for the ground level's tabulated quadrupole moment Q of −543 mb (Stone, IAEA, INDC(NDS)-0833, 2021).", "The isomer shift is against InSb, from the density at the nucleus by a straight line that is fitted to the measured shifts of 16 sites. In our tests that line put InSb itself at +0.47 mm/s, and not at zero. How well it ranks similar crystals hasn't been tested.", "Spin–orbit coupling is left out, which can move the gradients at and beside In and Sb. In our tests it moved some heavy elements' by next to nothing, and Bi's in Bi₂Se₃ by over half."], "values": {"sites": {"Sb": {"isomer_shift_mm_per_s": 1.0, "quadrupole_coupling_mm_per_s": -2.53, "Vzz_1e21_V_per_m2": 5.78, "asymmetry": 0, "Vzz_axis": "along c (towards a neighbouring Pd)"}}}, "structure": {"origin_choice": 2, "cell": {"a": 4.739, "c": 10.909}, "sites": [["Ba", "2c", 0.25, 0.25, 0.2388], ["Pd", "2a", 0.75, 0.25, 0], ["Pd", "2c", 0.25, 0.25, 0.6305], ["In", "2b", 0.75, 0.25, 0.5], ["Sb", "2c", 0.25, 0.25, 0.8773]], "relaxed_in": "r²SCAN", "starting_structure": "a calculated one from the Open Quantum Materials Database"}, "ground_state": {"method": "r²SCAN", "program": "dft", "energy_above_hull_meV_per_atom": 49, "magnetic_order": "none"}, "notes_on_the_results": {"notes": ["By Löwdin's projections, Sb's valence shell holds 1.53 s and 3.50 p electrons, of which the p orbital along the axis of Vzz holds 1.12 electrons, and the two across it 1.19 each on average. These counts move charge from anions to cations, so they compare only between sites with like neighbours, and to about 0.03 electron. In our tests an imbalance of under 0.2 electron followed the gradient poorly. In a few test crystals an s electron was worth about −19 mm/s of shift, and a p electron +1."]}, "run_times": {"this_property": ["r²SCAN single point with electric field gradients, 2 runs (10 atoms): 11 s (768 k-points) and 26 s (1,620 k-points) on 16 vCPUs (AMD EPYC).", "r²SCAN single point (10 atoms, 384 k-points): 31 s on 4 vCPUs (AMD EPYC).", "Together these used 12 vCPU-minutes."]}}